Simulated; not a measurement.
{"formula": "AgCoPdO4", "space_group": "Imma", "property": "electronic permittivity and Born charges", "method": {"name": "HSE06 perturbation theory, with the ions held, on the structure from r²SCAN+U (U = 2.3 eV on Co)", "program": "dft", "known_error": "In our tests of HSE06 on 19 crystals without moments, the electronic permittivity was typically 2% from the measured one, and at worst 35% too low."}, "notes": ["The indices and the reflectance, at normal incidence, hold well below the gap and above the vibrations, and the polarisability is by Clausius and Mossotti's relation. A single permittivity is a mean over directions, and the single index and the reflectance follow from the mean electronic permittivity. The principal indices are listed lowest first, and the birefringence is their spread.", "Tensors have x along a and y in the plane of a and b, and a Born tensor is that of the atom at its site's listed position, with a row for each direction of the field. An element's sites are numbered in the structure's order.", "The structure's stability wasn't tested in HSE06.", "The remaining notes are on the crystal's structure and ground state.", "r²SCAN+U puts Cu's and Ag's filled d levels too high, so such a compound's gap is typically 0.8 to 1.5 eV too narrow, and can close."], "caution": "Some of these results are doubtful; see the notes after them.", "structure": {"cell": {"a": 5.812, "b": 6.328, "c": 8.557}, "sites": [["Ag", "4e", 0, 0.25, 0.6513], ["Co", "4c", 0.25, 0.25, 0.25], ["Pd", "4a", 0, 0, 0], ["O", "8h", 0, 0.0536, 0.2347], ["O", "8i", 0.2202, 0.25, 0.0252]], "relaxed_in": "r²SCAN+U (U = 2.3 eV on Co)", "starting_structure": "a calculated one from the Alexandria database"}, "values": {"electronic_permittivity": 8.5, "refractive_index": 2.92, "principal_refractive_indices": [2.668, 2.929, 3.13], "birefringence": 0.462, "reflectance_below_the_gap": 0.239, "electronic_polarisability_Å3_per_formula_unit": 13.4, "electronic_permittivity_tensor": [[7.12, 0, 0], [0, 9.8, 0], [0, 0, 8.58]], "born_charges_e": [{"site": "Ag", "mean": 1.12, "tensor": [[1.01, 0, 0], [0, 1.37, 0], [0, 0, 1.0]]}, {"site": "Co", "mean": 2.65, "tensor": [[3.52, 0, 1.74], [0, 1.76, 0], [2.34, 0, 2.66]]}, {"site": "Pd", "mean": 3.6, "tensor": [[1.16, 0, 0], [0, 6.3, 2.62], [0, 2.08, 3.34]]}, {"site": "O1", "mean": -1.74, "tensor": [[-1.83, 0, 0], [0, -1.48, -0.66], [0, -1.08, -1.89]]}, {"site": "O2", "mean": -1.95, "tensor": [[-1.01, 0, -0.76], [0, -3.23, 0], [-0.54, 0, -1.61]]}]}, "ground_state": {"method": "r²SCAN+U", "program": "dft", "energy_above_hull_meV_per_atom": 37, "magnetic_order": "none"}, "notes_on_the_results": {"notes": ["Where the gap without exact exchange is narrow or closed, as it is here, HSE06's electronic permittivity can be far off."]}, "run_times": {"this_property": ["HSE06 single point (14 atoms, 48 k-points): 16 s on 16 vCPUs (Intel Xeon).", "HSE06 DFPT permittivity and Born charges with their ground state (14 atoms, 48 k-points, further k-points of its own for the field's response): 1.8 min on 16 vCPUs (Intel Xeon).", "Together these used 33 vCPU-minutes."]}}